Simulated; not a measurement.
{"title": "The residual resistivity of Ir (fcc) with As on sites of Ir, 2.9 for each 100 of all its sites", "composition, at.%": {"Ir": 97.1, "As": 2.9}, "the perfect crystal": "Ir (fcc), Fm-3m (225)", "series": ["The residual resistivity of Ir (fcc) with As on sites of Ir", "The residual resistivity of Ir (fcc) with defects, about 3 for each 100 of all the crystal's sites", "The residual resistivity of metals with As on sites of the host, about 3 for each 100 of all the crystal's sites"], "method": "The Kubo–Greenwood formula, summed by our own script on the levels and velocities of plane-wave PAW DFT in VASP 6.6.1, in r²SCAN, PBEsol and LDA, all on structures that PBEsol relaxed at 400 eV on 2×2×2 k-points. Each method has one self-consistent run on each cell, on 8 other inequivalent k-points, at 400 eV, with a Gaussian smearing of 0.1 eV and the PBE PAW datasets As and Ir. The runs have no spin, and no moments were tried. A periodic cell conducts perfectly by itself, so each one's conductivity, as a mean over directions, was summed with an added scattering rate η of 0.1 to 0.5 eV (a Lorentzian's half width), and fitted to 1/(ρ + aη) + cη. The result is the cells' mean ρ, and the extrapolation is our own. The atoms are at rest, so it leaves out phonons, as well as grain boundaries, surfaces, spin–orbit coupling and localisation beyond the cell.", "structures found by": "Three supercells of different shapes each had 208 Ir sites. In each, 6 random Ir atoms were replaced by As. Each cell was shaken and relaxed on the learned potential PET-MAD, and PBEsol then relaxed its atoms and its cell. The disorder is frozen in, and wasn't annealed. We didn't calculate whether the crystal would hold so much, or would hold it in this form, so a real film may instead have other defects, clusters or a second phase.", "our tests": "We compared about 680 of our results with about 3 defects for each 100 sites, in PBEsol, with the dilute limit by another method and program, which they needn't match exactly. In hosts with ample carriers, about 530 defects with no spin gave a median of 0.99 times that limit, with four fifths between 0.78 and 1.22 times, and all between 0.3 and 2.5. Another 70 weak scatterers, whose limit is under 5 µΩ·cm, gave 0.8 to 2.3 times, and 34 that were run with spin 0.2 to 1.9. In semimetals and other hosts with few carriers, 46 gave 0.1 to 3.3 times. That leaves out the cases that we call unresolved and ten whose guests lay in another place, and no larger amount was compared. The functionals share these errors, so their spread is no bound on them.", "lab check": "This method narrowly passed its lab check on crystals. r²SCAN (or PBEsol, for three with moments) was off by a factor of 1.32 on average, where our limit for passing is 1.35, against the measured residual resistivities of 21 crystals with 2 to 26% of vacancies or solutes. It gave 0.6 to 1.3 times the measured value, but 3.5 times for one nitride whose perfect crystal is unstable. It put in the right order all ten pairs that differ only in amount, and whose measured values differ by over 20%. None had interstitials or exchanged atoms, and none was of NiAl, TiN, Ru, Mo, Rh or Ir.", "doubts": ["Spin–orbit coupling, which these values lack, raised the resistivity of a lone defect of their sort by 16% in our other runs."], "results": {"r²SCAN": {"the residual resistivity, in µΩ·cm": 14.4, "the same from each cell alone, µΩ·cm": [13.3, 14.8, 15.0], "the same from η of 0.2 to 0.6 eV, µΩ·cm": 15.0, "the same for the perfect crystal, which should give zero, µΩ·cm": 0.1, "states at the Fermi level, per eV and atom": 0.86, "the perfect crystal's states there": 0.81}, "PBEsol": {"the residual resistivity, in µΩ·cm": 14.5, "the same from each cell alone, µΩ·cm": [13.4, 14.7, 15.4], "the same from η of 0.2 to 0.6 eV, µΩ·cm": 15.1, "the same for the perfect crystal, which should give zero, µΩ·cm": 0.1, "states at the Fermi level, per eV and atom": 0.91, "the perfect crystal's states there": 0.84}, "LDA": {"the residual resistivity, in µΩ·cm": 14.4, "the same from each cell alone, µΩ·cm": [13.3, 14.5, 15.3], "the same from η of 0.2 to 0.6 eV, µΩ·cm": 15.0, "the same for the perfect crystal, which should give zero, µΩ·cm": 0.1, "states at the Fermi level, per eV and atom": 0.91, "the perfect crystal's states there": 0.84}}, "the methods' range, as % of their mean": 1, "the resistivity over the number of defects for each 100 of all the sites, µΩ·cm": {"r²SCAN": 5.0, "PBEsol": 5.0, "LDA": 5.0}, "each element's rough share of the states at the Fermi level within the atoms' spheres, in r²SCAN, %": {"Ir": 99, "As": 1}, "the relaxed cells, in PBEsol": {"density, g/cm³": 22.2, "the perfect crystal's density, g/cm³": 22.6, "swelling over the perfect crystal with as many sites, % by volume (unsure by 0.5 points or more)": 0.3, "the largest principal strain of any cell against the perfect crystal, at equal volumes, % (unsure by up to 2 points)": 0.1, "rms move of the atoms from their sites, Å": 0.02, "shortest and typical distance from an atom of the first element to the nearest of the second, Å": {"As–As": [2.98, 4.51], "As–Ir": [2.58, 2.68], "Ir–Ir": [2.66, 2.7]}}, "the first cell": {"vectors, Å": [[3.843, -9.596, 9.597], [3.838, -7.679, -11.516], [13.433, 5.754, 0.003]], "atoms, Å": [["As", 15.35, -0.03, -3.87], ["As", 11.51, -7.7, 7.69], ["As", 3.83, -2.05, -2.01], ["As", 11.49, 1.94, 1.95], ["As", 3.86, 0.17, -0.02], ["As", 3.85, -2.04, 2.0], ["Ir", 17.29, -3.83, -9.59], ["Ir", 17.29, -5.78, -7.66], ["Ir", 17.27, -7.68, -5.75], ["Ir", 15.36, -11.52, -3.84], ["Ir", 17.27, -9.6, -3.83], ["Ir", 19.19, -7.69, -3.83], ["Ir", 15.37, -13.39, -1.9], ["Ir", 17.28, -11.51, -1.92], ["Ir", 19.19, -9.6, -1.91], ["Ir", 11.54, -5.75, -9.6], ["Ir", 13.42, -3.82, -9.59], ["Ir", 15.35, -1.93, -9.59], ["Ir", 9.61, -9.6, -7.65], ["Ir", 11.52, -7.68, -7.66], ["Ir", 13.42, -5.76, -7.66], ["Ir", 15.36, -3.85, -7.68], ["Ir", 9.6, -11.52, -5.75], ["Ir", 11.53, -9.6, -5.75], ["Ir", 13.43, -7.68, -5.75], ["Ir", 15.35, -5.76, -5.76], ["Ir", 17.26, -3.84, -5.74], ["Ir", 9.6, -13.43, -3.84], ["Ir", 11.51, -11.51, -3.83], ["Ir", 13.43, -9.6, -3.84], ["Ir", 15.35, -7.68, -3.84], ["Ir", 17.27, -5.76, -3.83], ["Ir", 9.58, -15.33, -1.92], ["Ir", 11.52, -13.44, -1.92], ["Ir", 13.43, -11.52, -1.92], ["Ir", 15.35, -9.59, -1.92], ["Ir", 17.27, -7.68, -1.91], ["Ir", 15.35, -11.49, 0.01], ["Ir", 17.28, -9.6, 0.0], ["Ir", 19.2, -7.68, 0.01], ["Ir", 5.74, -7.68, -9.6], ["Ir", 7.66, -5.76, -9.57], ["Ir", 9.6, -3.83, -9.59], ["Ir", 5.74, -9.6, -7.65], ["Ir", 7.68, -7.67, -7.67], ["Ir", 9.6, -5.76, -7.68], ["Ir", 11.52, -3.84, -7.67], ["Ir", 13.44, -1.92, -7.67], ["Ir", 15.35, 0.0, -7.66], ["Ir", 5.77, -11.52, -5.75], ["Ir", 7.68, -9.59, -5.77], ["Ir", 9.6, -7.68, -5.75], ["Ir", 11.51, -5.76, -5.74], ["Ir", 13.43, -3.84, -5.76], ["Ir", 15.36, -1.92, -5.75], ["Ir", 7.67, -11.51, -3.85], ["Ir", 9.6, -9.6, -3.84], ["Ir", 11.52, -7.68, -3.83], ["Ir", 13.44, -5.76, -3.84], ["Ir", 15.36, -3.83, -3.84], ["Ir", 7.67, -13.42, -1.92], ["Ir", 9.6, -11.52, -1.92], ["Ir", 11.52, -9.59, -1.91], ["Ir", 13.43, -7.68, -1.92], ["Ir", 15.35, -5.76, -1.92], ["Ir", 17.28, -3.84, -1.91], ["Ir", 7.67, -15.34, 0.0], ["Ir", 9.6, -13.43, 0.0], ["Ir", 11.52, -11.52, 0.0], ["Ir", 13.44, -9.6, 0.01], ["Ir", 15.35, -7.68, 0.0], ["Ir", 17.28, -5.76, 0.0], ["Ir", 13.44, -11.52, 1.93], ["Ir", 15.35, -9.6, 1.91], ["Ir", 17.27, -7.68, 1.92], ["Ir", 3.83, -7.68, -7.67], ["Ir", 5.77, -5.76, -7.69], ["Ir", 7.68, -3.83, -7.67], ["Ir", 5.76, -7.68, -5.76], ["Ir", 7.68, -5.76, -5.75], ["Ir", 9.6, -3.84, -5.76], ["Ir", 11.51, -1.92, -5.76], ["Ir", 13.41, 0.0, -5.77], ["Ir", 5.77, -9.61, -3.84], ["Ir", 7.68, -7.68, -3.84], ["Ir", 9.61, -5.76, -3.84], ["Ir", 11.51, -3.84, -3.83], ["Ir", 13.42, -1.94, -3.84], ["Ir", 5.76, -11.52, -1.92], ["Ir", 7.68, -9.6, -1.92], ["Ir", 9.59, -7.68, -1.92], ["Ir", 11.52, -5.77, -1.92], ["Ir", 13.43, -3.84, -1.92], ["Ir", 15.35, -1.93, -1.9], ["Ir", 7.68, -11.51, 0.0], ["Ir", 9.6, -9.6, 0.0], ["Ir", 11.52, -7.68, 0.0], ["Ir", 13.44, -5.76, 0.0], ["Ir", 15.35, -3.85, 0.01], ["Ir", 7.68, -13.43, 1.92], ["Ir", 9.6, -11.52, 1.92], ["Ir", 11.51, -9.59, 1.92], ["Ir", 13.43, -7.68, 1.92], ["Ir", 15.36, -5.76, 1.92], ["Ir", 17.27, -3.83, 1.92], ["Ir", 13.44, -9.59, 3.84], ["Ir", 15.36, -7.68, 3.83], ["Ir", 17.27, -5.76, 3.83], ["Ir", 3.86, -5.77, -5.79], ["Ir", 5.75, -3.84, -5.76], ["Ir", 7.69, -1.93, -5.79], ["Ir", 3.86, -7.68, -3.82], ["Ir", 5.75, -5.76, -3.84], ["Ir", 7.68, -3.85, -3.85], ["Ir", 9.59, -1.93, -3.84], ["Ir", 11.52, -0.01, -3.84], ["Ir", 13.41, 1.92, -3.84], ["Ir", 5.77, -7.68, -1.92], ["Ir", 7.69, -5.78, -1.92], ["Ir", 9.59, -3.84, -1.92], ["Ir", 11.52, -1.95, -1.92], ["Ir", 13.4, -0.02, -1.9], ["Ir", 5.76, -9.6, 0.0], ["Ir", 7.68, -7.69, 0.0], ["Ir", 9.6, -5.75, 0.0], ["Ir", 11.51, -3.84, 0.0], ["Ir", 13.43, -1.94, 0.0], ["Ir", 15.35, -0.01, -0.01], ["Ir", 5.76, -11.5, 1.91], ["Ir", 7.68, -9.6, 1.92], ["Ir", 9.6, -7.67, 1.92], ["Ir", 11.52, -5.76, 1.92], ["Ir", 13.43, -3.84, 1.92], ["Ir", 15.36, -1.94, 1.92], ["Ir", 7.68, -11.51, 3.85], ["Ir", 9.6, -9.59, 3.83], ["Ir", 11.52, -7.68, 3.85], ["Ir", 13.44, -5.76, 3.84], ["Ir", 15.36, -3.84, 3.85], ["Ir", 13.45, -7.68, 5.75], ["Ir", 15.36, -5.75, 5.77], ["Ir", 17.27, -3.84, 5.75], ["Ir", 5.76, -13.42, 3.82], ["Ir", 3.85, -3.85, -3.86], ["Ir", 5.79, -1.92, -3.87], ["Ir", 7.69, -0.03, -3.88], ["Ir", 3.85, -5.76, -1.91], ["Ir", 5.78, -3.85, -1.91], ["Ir", 7.68, -1.91, -1.93], ["Ir", 9.61, -0.02, -1.92], ["Ir", 11.5, 1.92, -1.91], ["Ir", 13.43, 3.84, -1.92], ["Ir", 3.85, -7.68, 0.0], ["Ir", 5.77, -5.76, 0.01], ["Ir", 7.69, -3.85, 0.0], ["Ir", 9.59, -1.93, 0.0], ["Ir", 11.51, -0.02, 0.0], ["Ir", 13.42, 1.9, 0.01], ["Ir", 5.77, -7.68, 1.93], ["Ir", 7.69, -5.78, 1.92], ["Ir", 9.6, -3.84, 1.92], ["Ir", 11.52, -1.92, 1.93], ["Ir", 13.44, -0.04, 1.92], ["Ir", 5.76, -9.6, 3.84], ["Ir", 7.67, -7.67, 3.83], ["Ir", 9.6, -5.75, 3.84], ["Ir", 11.52, -3.83, 3.83], ["Ir", 13.44, -1.92, 3.85], ["Ir", 15.35, -0.01, 3.85], ["Ir", 5.74, -11.53, 5.74], ["Ir", 7.68, -9.59, 5.75], ["Ir", 9.59, -7.67, 5.74], ["Ir", 11.52, -5.75, 5.75], ["Ir", 13.44, -3.85, 5.76], ["Ir", 15.35, -1.92, 5.76], ["Ir", 13.44, -5.74, 7.68], ["Ir", 15.37, -3.81, 7.67], ["Ir", 1.89, -3.85, -1.91], ["Ir", 5.8, 0.0, -1.94], ["Ir", 3.83, -3.85, 0.0], ["Ir", 5.8, -1.92, 0.0], ["Ir", 7.67, -0.01, 0.02], ["Ir", 9.59, 1.92, 0.0], ["Ir", 11.52, 3.86, -0.01], ["Ir", 3.84, -5.76, 1.93], ["Ir", 5.78, -3.85, 1.92], ["Ir", 7.67, -1.94, 1.94], ["Ir", 9.6, -0.01, 1.92], ["Ir", 3.84, -7.67, 3.83], ["Ir", 5.76, -5.76, 3.84], ["Ir", 7.68, -3.85, 3.84], ["Ir", 9.59, -1.92, 3.84], ["Ir", 11.51, -0.02, 3.86], ["Ir", 5.77, -7.68, 5.76], ["Ir", 7.68, -5.75, 5.75], ["Ir", 9.6, -3.84, 5.76], ["Ir", 11.52, -1.93, 5.77], ["Ir", 5.74, -9.59, 7.67], ["Ir", 7.7, -7.68, 7.67], ["Ir", 9.59, -5.74, 7.68], ["Ir", 1.87, -1.92, 0.0], ["Ir", 5.77, 1.95, 0.02], ["Ir", 1.89, -3.86, 1.91], ["Ir", 5.8, 0.01, 1.94], ["Ir", 3.83, -3.86, 3.86], ["Ir", 3.85, -5.77, 5.77], ["Ir", 3.83, -7.67, 7.68], ["Ir", 7.69, -17.26, -1.92]]}, "run_times": ["relaxations with the learned potential PET-MAD, and not DFT, 4 runs (208 atoms): 21 to 32 s each on 4 vCPUs (AMD EPYC, Intel Xeon).", "PBEsol relaxation, in VASP, 4 runs (208 atoms): 1,807 to 3,639 s each on 32 vCPUs (AMD EPYC, Intel Xeon).", "r²SCAN single point with optical matrix elements, in VASP, 6 runs (208 atoms): 3,081 to 7,031 s each on 32 vCPUs (AMD EPYC, Intel Xeon).", "PBEsol single point with optical matrix elements, in VASP, 6 runs (208 atoms): 2,370 to 6,610 s each on 32 vCPUs (AMD EPYC, Intel Xeon).", "LDA single point with optical matrix elements, in VASP, 6 runs (208 atoms): 1,721 to 6,595 s each on 32 vCPUs (AMD EPYC, Intel Xeon)."]}